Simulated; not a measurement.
{"material": "4 layers of WSi₂N₄, stacked as AbBcBbA BcCaCcB AbBcBbA BcCaCcB", "series": ["4 layers of WSi₂N₄: the stacking changes", "WSi₂N₄ in alternating (ABA) stacking: the number of layers changes"], "method": "Plane-wave PAW DFT in VASP, with static nuclei and a dipole correction, for a free-standing stack. It's relaxed in r²SCAN+rVV10 at 550 eV and 15×15 k-points, and again in each of rev-vdW-DF2, optB86b-vdW and LDA, on that method's own lattice. The lattice is the lone layer's. HSE06-D3(BJ) gives single points on the r²SCAN+rVV10 structures, at 450 eV and 6×6 k-points. Levels are generalised Kohn–Sham ones, on the mesh and the lines of symmetry, or for HSE06 on its mesh and at the main method's edges and valleys. Spin–orbit coupling is left out unless it's named, and starts with spin were tried in r²SCAN+rVV10. Each layer's type of structure is assumed, and it may never have been made in that form. The stacking is chosen, and keeps its threefold symmetry. It needn't be the lowest. The FFT grids are set by hand, so that compared runs share them, and VASP warns wherever one is under its accurate size.", "definitions": "A stacking's letters are its planes' sites from the bottom, with capitals for the anions and a space between layers. Two layers are parallel if the sites run the same way from the first plane of each to its second. The binding energy is against the layers alone on the same lattice, per area of one interface, and a spacing is between the facing planes of atoms. The potential's step is the electrostatic potential in the vacuum above less that below, and so is positive where the dipole points up. An electron's vacuum level is that much higher below than above. The polarisation is the dipole per area, which is ε₀ times the step. The moved electrons are those that cross the middle of a gap as the layers are put together.", "known_errors": ["Against measurements, r²SCAN+rVV10's mean absolute error, as a share of their mean, is 16% for the steps of BN's and four dichalcogenides' parallel stacks of 2 to 6 layers (chiefly Wang et al., arXiv:2108.07659, and Cao et al., arXiv:2407.20303; 14 values, mostly too low; 18% in changes between like cases, with 13 of 16 the right way; mark met); 0.3% for hexagonal layers' lattice constants, against their bulk crystals' (11 values, mostly too high; 2.2% in changes between like cases, with 53 of 53 the right way; mark met); 1.6% for the distances between layers' middles, against their bulk crystals' (13 values, mostly too high; 3.4% in changes between like cases, with 67 of 67 the right way; mark met). The marks are our own, and were set beforehand.", "r²SCAN+rVV10's steps are 10% off measured ones in bilayers and 20% in thicker stacks, for BN and dichalcogenides. It puts MoS₂'s above those of WS₂, MoSe₂ and WSe₂, where the one study of all four puts it lowest.", "The LDA has no long-range dispersion. Its binding energies in an early sample of bilayers differ from r²SCAN+rVV10's by 34% (144 cases, mostly below, and 50% at worst).", "Band edges and gaps weren't checked against measurements. These methods' gaps, HSE06's included, are usually under a free layer's quasiparticle gap."], "layers": [{"layer": "WSi₂N₄", "structure": "of MoSi₂N₄'s type", "r²SCAN+rVV10": {"own_lattice_constant_A": 2.895, "strain_percent": 0.0, "size_of_its_own_step_V": 0.0}}], "each_layer_against_the_one_below": ["parallel", "parallel", "parallel"], "lattice_constant_A": {"r²SCAN+rVV10": 2.895, "rev-vdW-DF2": 2.909, "optB86b-vdW": 2.908, "LDA": 2.885}, "binding_energy_meV_per_A2": {"r²SCAN+rVV10": 27.65, "LDA": 9.83}, "spacings_from_the_bottom_A": {"r²SCAN+rVV10": [2.996, 2.992, 2.996], "rev-vdW-DF2": [2.996, 2.996, 2.996], "optB86b-vdW": [2.988, 2.989, 2.988], "LDA": [2.999, 2.997, 2.999]}, "potential's_step_mV": {"r²SCAN+rVV10": 132.0, "rev-vdW-DF2": 140.0, "optB86b-vdW": 142.0, "LDA": 139.7, "HSE06-D3(BJ)": 127.6}, "methods_agree_on_its_sign": "yes", "polarisation_pC_per_m": {"r²SCAN+rVV10": 1.169, "rev-vdW-DF2": 1.24, "optB86b-vdW": 1.257, "LDA": 1.237, "HSE06-D3(BJ)": 1.13}, "rise_of_the_mean_potential_at_the_atoms_from_each_layer_to_the_next_mV": {"r²SCAN+rVV10": [131.8, -127.5, 124.3], "rev-vdW-DF2": [137.2, -133.0, 132.3], "rev-vdW-DF2 with spin–orbit coupling": [137.3, -133.0, 132.3], "optB86b-vdW": [138.8, -134.5, 134.2], "LDA": [137.3, -133.6, 132.3], "HSE06": [127.7, -123.4, 120.1]}, "electrons_moved_up_across_each_gap_1e12_per_cm2": {"r²SCAN+rVV10": [-2.68, 2.71, -2.68]}, "gap_eV": {"r²SCAN+rVV10": 2.091, "rev-vdW-DF2": 1.904, "rev-vdW-DF2 with spin–orbit coupling": 1.877, "optB86b-vdW": 1.907, "LDA": 1.892, "HSE06": 2.574}, "valence_and_conduction_edges_against_the_vacuum_above_eV": {"r²SCAN+rVV10": [-5.053, -2.962], "rev-vdW-DF2": [-5.181, -3.276], "rev-vdW-DF2 with spin–orbit coupling": [-5.196, -3.32], "optB86b-vdW": [-5.14, -3.233], "LDA": [-5.171, -3.279], "HSE06": [-5.401, -2.827]}, "their_places": {"r²SCAN+rVV10": ["Γ, with 11%, 10%, 74% and 5% on the layers from the bottom", "K, with 0%, 100%, 0% and 0% on the layers from the bottom"], "rev-vdW-DF2 with spin–orbit coupling": ["Γ, with 10%, 10%, 75% and 5% on the layers from the bottom", "K, with 0%, 50%, 0% and 50% on the layers from the bottom"], "HSE06": ["Γ, with 11%, 10%, 74% and 5% on the layers from the bottom", "K, with 0%, 100%, 0% and 0% on the layers from the bottom"]}, "r²SCAN+rVV10_structure": {"cell_A": [[2.5073, -1.4476, 0.0], [2.5073, 1.4476, 0.0], [0.0, 0.0, 52.0]], "fractional_positions": {"N": "0.0000 0.0000 0.1460; 0.3333 0.3333 0.1888; 0.3333 0.3333 0.2371; 0.0000 0.0000 0.2798; 0.3333 0.3333 0.3374; 0.6667 0.6667 0.3802; 0.6667 0.6667 0.4285; 0.3333 0.3333 0.4712; 0.0000 0.0000 0.5288; 0.3333 0.3333 0.5715; 0.3333 0.3333 0.6198; 0.0000 0.0000 0.6625; 0.3333 0.3333 0.7202; 0.6667 0.6667 0.7629; 0.6667 0.6667 0.8112; 0.3333 0.3333 0.8540", "Si": "0.3333 0.3333 0.1555; 0.3333 0.3333 0.2704; 0.6667 0.6667 0.3469; 0.6667 0.6667 0.4618; 0.3333 0.3333 0.5382; 0.3333 0.3333 0.6531; 0.6667 0.6667 0.7296; 0.6667 0.6667 0.8445", "W": "0.6667 0.6667 0.2129; 0.0000 0.0000 0.4043; 0.6667 0.6667 0.5957; 0.0000 0.0000 0.7871"}}, "run_times": ["r²SCAN+rVV10 relaxation in VASP, 3 runs (7 atoms): 164 to 227 s each on 16 vCPUs (AMD EPYC).", "r²SCAN+rVV10 relaxation in VASP (28 atoms): 1,628 s on 32 vCPUs (AMD EPYC).", "r²SCAN+rVV10 single point and bands in VASP (28 atoms): 1,007 s on 32 vCPUs (AMD EPYC).", "rev-vdW-DF2 relaxation in VASP (7 atoms): 322 s on 8 vCPUs (AMD EPYC).", "rev-vdW-DF2 relaxation in VASP (28 atoms): 1,780 s on 32 vCPUs (Intel Xeon).", "rev-vdW-DF2 relaxation in VASP (7 atoms): 99 s on 16 vCPUs (AMD EPYC).", "rev-vdW-DF2 single point and bands in VASP (28 atoms): 412 s on 32 vCPUs (Intel Xeon).", "rev-vdW-DF2 single point and bands with spin–orbit coupling in VASP (28 atoms): 3,180 s on 32 vCPUs (AMD EPYC).", "optB86b-vdW relaxation in VASP (7 atoms): 283 s on 8 vCPUs (AMD EPYC).", "optB86b-vdW relaxation in VASP, 2 runs (28 atoms): 236 to 1,913 s each on 32 vCPUs (AMD EPYC).", "optB86b-vdW relaxation in VASP (7 atoms): 72 s on 16 vCPUs (AMD EPYC).", "optB86b-vdW single point and bands in VASP (28 atoms): 601 s on 32 vCPUs (Intel Xeon).", "LDA relaxation in VASP (7 atoms): 152 s on 8 vCPUs (AMD EPYC).", "LDA relaxation in VASP (28 atoms): 1,032 s on 32 vCPUs (AMD EPYC).", "LDA relaxation in VASP (7 atoms): 54 s on 16 vCPUs (AMD EPYC).", "LDA single point and bands in VASP (28 atoms): 568 s on 32 vCPUs (AMD EPYC).", "r²SCAN+rVV10 single points with spin in VASP (28 atoms): 2,591 s on 32 vCPUs (AMD EPYC).", "r²SCAN+rVV10 single points of the layers, together and alone, in VASP (28 atoms): 1,182 s on 32 vCPUs (Intel Xeon).", "HSE06-D3(BJ) single point in VASP (28 atoms): 4,289 s on 32 vCPUs (AMD EPYC)."]}